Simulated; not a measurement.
{"formula": "Hf2Ni2AlSb", "space_group": "I-42d", "property": "relaxed structure and formation energy", "method": {"name": "r²SCAN", "program": "dft", "known_error": "On alloys and other crystals with few anions or none in our tests, it missed measured formation enthalpies by 0.05 eV per atom and volumes by 1.5% on average. Its competing phases and elements may have used one too. Put on one zero, their energies agreed within 0.13 meV per atom in nine of ten, but about one magnetic run in fifty ended in another state."}, "notes": ["A learned potential took the relaxation's first steps, and DFT finished it. No distortion of lower symmetry was looked for, except any that an order of spins or orbitals brings, so the crystal may be unstable against one.", "The values with spin–orbit coupling rest on a further run, with no atom moved. All the others leave it out.", "The hull is built from a list of measured and predicted phases of these elements, in the same method. Most of those were relaxed by a learned potential and then loosely by DFT, which in a few left the potential's cell as it was.", "In our tests the cohesive energies of 22 transition metals missed by 0.4 eV per atom on average, and a compound carries its elements' errors in proportion.", "Our list of phases has no other structure of this formula, so none was compared.", "In an intermetallic compound, boride, carbide or silicide of a transition metal, the gap in r²SCAN can be too wide as well as too narrow."], "caution": "Some of these results are doubtful; see the notes after them.", "structure": {"cell": {"a": 5.984, "c": 11.969}, "sites": [["Hf", "8c", 0, 0, 0.2436], ["Ni", "8d", 0.2467, 0.25, 0.125], ["Al", "4a", 0, 0, 0], ["Sb", "4b", 0, 0, 0.5]], "relaxed_in": "r²SCAN", "before_relaxation": {"source": "a calculated one from the Open Quantum Materials Database", "space_group": "I-42d", "cell": {"a": 6.009, "c": 12.029}, "sites": [["Hf", "8c", 0, 0, 0.2433], ["Ni", "8d", 0.2458, 0.25, 0.125], ["Al", "4a", 0, 0, 0], ["Sb", "4b", 0, 0, 0.5]]}}, "values": {"formation_energy_eV_per_atom": -0.705, "energy_above_hull_meV_per_atom": 0, "cohesive_energy_eV_per_atom": 5.4, "band_gap_eV": 0.64, "gap_is_direct": false, "least_direct_gap_eV": 0.66, "density_g_per_cm3": 9.66, "volume_Å3_per_atom": 17.86, "magnetic_order": "none", "formation_energy_with_spin_orbit_eV_per_atom": -0.704, "band_gap_with_spin_orbit_eV": 0.59, "least_direct_gap_with_spin_orbit_eV": 0.59, "dimensions_of_bonding": 3, "is_polar": false, "nearest_neighbours_Å": {"Hf–Ni": 2.54, "Ni–Al": 2.58, "Ni–Sb": 2.6}, "neighbours": {"Hf": "4 Ni (2 at 2.54 and 2 at 2.65 Å), 3 Al (1 at 2.92 and 2 at 2.99 Å) and 3 Sb (2 at 2.99 and 1 at 3.07 Å)", "Ni": "4 Hf (2 at 2.54 and 2 at 2.65 Å), 2 Al at 2.58 Å and 2 Sb at 2.60 Å", "Al": "4 Ni at 2.58 Å and 6 Hf (2 at 2.92 and 4 at 2.99 Å)", "Sb": "4 Ni at 2.60 Å and 6 Hf (4 at 2.99 and 2 at 3.07 Å)"}, "lowest_mixture_of_other_formulas": [{"formula": "HfNiAl", "space_group": "P-62m", "share_of_atoms": 0.472, "formation_energy_eV_per_atom": -0.674, "structure_is_from": "the Materials Project"}, {"formula": "Hf3Ni4Sb4", "space_group": "I-42m", "share_of_atoms": 0.407, "formation_energy_eV_per_atom": -0.67, "structure_is_from": "OQMD"}, {"formula": "Hf6NiSb2", "space_group": "P-62m", "share_of_atoms": 0.083, "formation_energy_eV_per_atom": -0.55, "structure_is_from": "the Materials Project"}, {"formula": "Ni2HfAl", "space_group": "P6_3/mmc", "share_of_atoms": 0.037, "formation_energy_eV_per_atom": -0.653, "structure_is_from": "Alexandria"}], "energy_above_that_mixture_meV_per_atom": -44}, "notes_on_the_results": {"notes": ["With a gap as narrow as this crystal's, r²SCAN can put the wrong valley lowest, as it does in Ge.", "The formation energy is relative to hcp Hf, ferromagnetic fcc Ni, fcc Al and rhombohedral Sb.", "The relaxed crystal is itself among the listed phases, one from OQMD.", "No moments survive from a start with parallel spins.", "The band gap is indirect, from a point near k = (0.17, 0.17, 0) to Γ. At their nearest, the two edges' k-points lie 0.25 Å⁻¹ apart. The least direct gap lies at Γ. Here k is in the reciprocal axes of the conventional cell."]}, "run_times": {"relaxation_and_ground_state": ["The learned potential PET-OMat, first guess at the structure, which DFT may not use (12 atoms): 10 s on 4 vCPUs (AMD EPYC).", "r²SCAN single point, 4 runs (12 atoms): from 14 s (75 k-points) to 29 s (256 k-points) on 4 vCPUs (AMD EPYC), summing to 97 s.", "r²SCAN relaxation (12 atoms, 5×5×5 k-mesh, 4 steps): 34 s on 4 vCPUs (AMD EPYC).", "r²SCAN single point with band energies, 2 runs (12 atoms, 147 k-points): 27 s (bands at 14 k-points) and 48 s (bands at 70 k-points) on 4 vCPUs (AMD EPYC).", "r²SCAN+SOC single point with band energies (12 atoms, 75 k-points, bands at 9 k-points): 23 s on 16 vCPUs (AMD EPYC).", "Together these used 21 vCPU-minutes."]}}